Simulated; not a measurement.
{"formula": "Ba2LuFeO6", "space_group": "Fm-3m", "property": "lattice thermal conductivity", "of": {"temperature_K": 600}, "method": {"name": "the phonons' Boltzmann equation with three-phonon, four-phonon and isotope scattering but none by spins, and wave-like tunnelling between branches, on forces from r²SCAN+U", "program": "The DFT code, phono3py 4.13 and FourPhonon 1.3, with our own scripts for the force constants", "known_error": "In our test of r²SCAN near 300 K on 44 crystals that are bonded in three dimensions, it lay typically 13% above single crystals' measured values and 50% above polycrystals', and one in ten was off by a factor of 2. None of those was a metal or a magnet, or held hydrogen."}, "notes": ["The crystal is taken as perfectly ordered, and any mixing of its elements on one kind of site, as in a solid solution, would usually lower the conductivity, and greatly if their masses differ widely.", "The conductivity is a mean over directions, for the perfect lattice as it is at 0 K, whether or not that survives to this temperature.", "The force constants were fitted to the forces in 26 randomly displaced supercells, with Born charges found by perturbation theory with PBEsol+U, on the crystal as relaxed in that, with a U of 3.5 eV on Fe.", "The strongest bonds set the cubic forces' share, which says little of a loosely held atom.", "The carriers' medians are weighted by the heat that each mode carries, and that of the free path needn't be the product of the other two. These medians follow whichever modes still carry the heat, so more scattering can raise them.", "Branches are counted from the lowest at each wavevector.", "The phonons' mesh has 729 wavevectors, and a listed mode's share of the heat is that of all its equivalent wavevectors together. The modes nearest Γ also stand for the longer waves that the mesh misses, so their shares, and those of the lowest frequencies, depend on the mesh.", "Tunnelling between branches is in the conductivity, and is left out of the shares of the heat and of the medians.", "The heat capacity and the diffusivity too are the vibrations' alone.", "Wavevectors q are in the reciprocal axes of the conventional cell.", "The remaining notes are on the crystal's structure and ground state.", "In our tests on oxides, the gap in r²SCAN with a U missed measured ones by 0.5 eV on average, and was about as often too wide as too narrow.", "r²SCAN+U can choose the wrong magnetic order, or give one to a crystal that really has none."], "structure": {"cell": {"a": 8.135}, "sites": [["Ba", "8c", 0.25, 0.25, 0.25], ["Lu", "4a", 0, 0, 0], ["Fe", "4b", 0.5, 0.5, 0.5], ["O", "24e", 0.2679, 0, 0]], "relaxed_in": "r²SCAN+U (U = 2.5 eV on Fe)", "starting_structure": "a calculated one from the Alexandria database"}, "values": {"conductivity_W_per_m_K": 3.6, "isotopically_pure_conductivity_W_per_m_K": 3.6, "conductivity_in_100_nm_grains_W_per_m_K": 2.7, "frequency_below_which_heat_is_carried_in_100_nm_grains_cm-1": {"50%": 77, "90%": 229}, "percent_of_heat_by_the_lowest_three_branches_in_100_nm_grains": 64, "lattice_thermal_diffusivity_mm2_per_s": 1.2, "isochoric_heat_capacity_MJ_per_m3_K": 2.92, "heat_carriers": {"median_free_path_nm": 25, "median_speed_km_per_s": 2.9, "median_lifetime_ps": 7.0, "percent_of_heat_capacity_that_carries_half_the_heat": 0.61}, "frequency_below_which_heat_is_carried_cm-1": {"50%": 63, "90%": 205}, "percent_of_heat_by_frequency_cm-1": {"0 to 50": 38, "50 to 100": 34, "100 to 150": 9, "150 to 200": 8, "200 to 250": 4, "250 to 300": 1, "300 to 350": 0, "350 to 400": 2, "over 400": 3}, "percent_of_heat_by_branch": {"1": 22, "2": 22, "3": 29, "4": 1, "5": 1, "6": 1, "7 to 30": 24}, "modes_that_carry_the_most_heat": [{"branch": 3, "at": "q = (1/9, 1/9, 1/9)", "equivalent_wavevectors": 8, "frequency_cm-1": 46, "speed_km_per_s": 5.6, "lifetime_ps": 19, "percent_of_heat": 11.5}, {"branch": 2, "at": "q = (1/9, 1/9, 1/9)", "equivalent_wavevectors": 8, "frequency_cm-1": 27, "speed_km_per_s": 3.3, "lifetime_ps": 26, "percent_of_heat": 5.3}, {"branch": 1, "at": "q = (1/9, 1/9, 1/9)", "equivalent_wavevectors": 8, "frequency_cm-1": 27, "speed_km_per_s": 3.3, "lifetime_ps": 26, "percent_of_heat": 5.3}, {"branch": 3, "at": "q = (2/9, 0, 0)", "equivalent_wavevectors": 6, "frequency_cm-1": 53, "speed_km_per_s": 5.5, "lifetime_ps": 13, "percent_of_heat": 5.3}, {"branch": 3, "at": "q = (1/3, 1/9, 1/9)", "equivalent_wavevectors": 24, "frequency_cm-1": 84, "speed_km_per_s": 4.6, "lifetime_ps": 6.1, "percent_of_heat": 5.2}, {"branch": 3, "at": "q = (2/9, 2/9, 0)", "equivalent_wavevectors": 12, "frequency_cm-1": 73, "speed_km_per_s": 5.0, "lifetime_ps": 8.1, "percent_of_heat": 4.4}, {"branch": 2, "at": "q = (2/9, 0, 0)", "equivalent_wavevectors": 6, "frequency_cm-1": 31, "speed_km_per_s": 3.2, "lifetime_ps": 21, "percent_of_heat": 2.8}, {"branch": 1, "at": "q = (2/9, 0, 0)", "equivalent_wavevectors": 6, "frequency_cm-1": 31, "speed_km_per_s": 3.2, "lifetime_ps": 21, "percent_of_heat": 2.8}], "heat_capacity_weighted_anharmonic_linewidth_percent_of_frequency": 3.9, "cubic_forces_at_classical_thermal_displacements_percent_of_harmonic": 21, "four_phonon_percent_of_heat_carrying_phonons_scattering": 10, "tunnelling_percent_of_conductivity": 9}, "ground_state": {"method": "r²SCAN+U", "program": "dft", "energy_above_hull_meV_per_atom": 6, "magnetic_order": "antiferromagnetic"}, "notes_on_the_results": {"notes": ["The forces are those of the antiferromagnetic state that was calculated, at 0 K. Its spins then have less symmetry than the crystal, so the fit averages the force constants over their domains, and misses the harmonic forces by 1.6%. Heat that the spins carry is left out, and so is their scattering of phonons. That scattering would lower the lattice's part, above all where the spins are disordered. In our test at 300 K, MnF₂, MnO and MnTe, and NiO and Fe₂O₃ with a U, came out at 0.7 to 1.4 times their measured conductivities, but Cr₂O₃ at 3.4 times.", "The conductivity would be 10% higher without four-phonon scattering, and 1% higher in the relaxation-time approximation.", "Our own correction for the longest sound waves, which phono3py's mesh samples poorly, gives 15% of the conductivity.", "The grains' walls are taken to scatter every phonon. The conductivity in grains includes 0.31 W/(m K) of tunnelling, which was calculated again with the walls' scattering added to the modes' widths.", "Tunnelling isn't calculated again for the mean values without four-phonon scattering and with one isotope of each element, but is held at 0.31 W/(m K).", "By the fitted force constants, the lowest optical mode at Γ is 124 cm⁻¹, with 100% of its kinetic energy on Ba; and the lowest mode of the waves that double the cell, at L, is 86 cm⁻¹, moving the atoms mostly across the wavevector, with 65% of its kinetic energy on Ba and 32% on Lu. A mode can be low because its atoms are heavy, so these shares needn't show which atom is held most loosely.", "A separate calculation of its harmonic spectrum, by frozen waves, found no imaginary mode at its own wavevectors."]}, "run_times": {"this_property": ["Drawing of randomly displaced supercells: 1 s on 4 vCPUs (AMD EPYC).", "r²SCAN+U single point, 30 runs (spin-polarised): from 16 s (60 atoms, 2×2×2 k-mesh) to 98 s (100 atoms, 2×2×2 k-mesh) on 16 vCPUs, summing to 23 min.", "PBEsol+U single point, 2 runs (20 atoms, spin-polarised): 19 s (32 k-points) and 43 s (196 k-points) on 4 vCPUs (Intel Xeon).", "PBEsol+U relaxation (20 atoms, 32 k-points, spin-polarised, 5 steps): 37 s on 4 vCPUs (Intel Xeon).", "PBEsol+U single point with band energies, 2 runs (20 atoms, 196 k-points, spin-polarised): 8 s (bands at 22 k-points) and 32 s (bands at 47 k-points) on 16 vCPUs.", "PBEsol+U DFPT permittivity and Born charges with their ground state (20 atoms, 108 k-points, further k-points of its own for the field's response, spin-polarised): 3.5 min on 16 vCPUs (Intel Xeon).", "phono3py and FourPhonon, phonon Boltzmann transport with three-phonon scattering and randomly sampled four-phonon processes, after a fit of force constants to given forces (10 atoms, 729 three-phonon q-points): 63 s on 16 vCPUs (AMD EPYC).", "Together these used 7.7 vCPU-hours."]}}